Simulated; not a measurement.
{"material": "Pm-3m TaIr₃(100) on Cmcm YGe₃(010)", "family": "joints between two conductors", "design": {"substrate": "YGe3", "film": "TaIr3", "fit": 1}, "method": "One abrupt interface between two stoichiometric slabs in vacuum, at 0 K, with the film strained to the substrate. Each crystal was relaxed beforehand in r²SCAN+rVV10 in VASP. The learned potential PET-MAD ranked its faces and endings, and with D3 chose the arrangement, and but for a ferromagnet set the film's thinning and inner displacements and each slab's far face, which DFT holds as they are. r²SCAN+rVV10 in our DFT code (PAW, 480 eV, dipole correction) relaxed up to 6 Å on each side of the interface, and the same atoms of each slab alone, for up to three pairs of endings. The values are those of the pair with the highest work of separation less what its two cuts cost in the potential.", "check_against_measurements": {"summary": "The works were compared with published values for 30 pairs. The 6 pairs of solid elements, whose values rest on estimated surface energies, were 0.27 J/m² off (root mean square), but the 24 of a metal on a carbide, nitride or boride, mostly measured as liquid drops and then raised by 28% (the median by which the solid metals' calculated surface energies exceed their liquids' measured surface tensions), were 1.3 J/m² too high on average, and their differences hardly beat predicting none (1.15 against 1.26 J/m²). The work functions of 41 faces, nearly all of elements, were 0.31 eV off, and 0.11 eV too low on average. Works between other compounds, and the distance, are unchecked. About a fifth of the library was added after this comparison: most of its magnets, ordered alloys and semimetals, every crystal of over 24 atoms, and those with Pr, Nd or a noble gas.", "properties": {"work of separation": {"bar": "missed, with an error in a change of 1.18 J/m², against a bar of 0.45 and 1.44 for predicting no change", "least_change_taken_as_resolved": "1.45 J/m²"}, "contact potential": {"bar": "missed, with an error in a change of 0.41 eV, against a bar of 0.30 and 0.82 for predicting no change", "least_change_taken_as_resolved": "0.45 eV"}}}, "known_limit": "Where a line on other endings gives only their values, their warnings weren't printed. Such an ending may have a field, charge in its bands, next to no gap or rearranged atoms, as about half of those in a test of junctions did.", "warnings": ["Nothing tests whether the two crystals would react, or whether this interface could be grown. Other faces, endings or oxygen contents can give very different values."], "substrate": {"formula": "YGe3", "space_group": "Cmcm", "lattice_lengths_A": [3.998, 21.045, 3.886], "face": "(010)", "cells_in_the_ending": 1, "outer_planes_before_relaxing": "Ge₂, Y at 2.3 Å", "bare_work_function_eV": 4.59}, "film": {"formula": "TaIr3", "space_group": "Pm-3m", "lattice_lengths_A": [3.886, 3.886, 3.886], "face": "(100)", "cells_in_the_ending": 1, "outer_planes_before_relaxing": "TaIr, Ir₂ at 1.9 Å", "bare_work_function_eV": 5.06}, "fit": "1 cell of TaIr₃(100) on 1 of YGe₃(010), with [001] along [001], in 15.5 Å² and 28 atoms; the film is strained by +2.9% and +0.0% in the plane and −0.8% along its normal", "values": {"work_of_separation_J_per_m2": 4.98, "shortest_distance_across_A": 2.63, "contact_potential_eV": 0.46}, "standard_errors": {"work_of_separation_J_per_m2": 0.11, "contact_potential_eV": 0.03, "shortest_distance_across_A": 0.06}, "definitions": {"work_of_separation_J_per_m2": "The energy to part the interface into two relaxed slabs, with the film still strained.", "shortest_distance_across_A": "The shortest distance between an atom of the substrate and one of the film.", "contact_potential_eV": "The film's work function less the substrate's, on the bare faces that join.", "standard_errors": "Rough allowances for tied endings, a field in a slab or charge in r²SCAN's bands. They aren't statistical, and leave out the method's own error."}, "search": ["the learned potential PET-MAD, with D3's dispersion, relaxed 48 placings of 6 pairs of endings, and has a work of separation of 4.94 J/m² for this one", "YGe₃ ends, before relaxing and in one cell of its face, in Ge₂, Y at 2.3 Å", "TaIr₃ ends, before relaxing and in one cell of its face, in TaIr, Ir₂ at 1.9 Å"], "other_endings": ["in the same DFT with TaIr₃ ending in Ir₂, TaIr at 1.9 Å, which ranks 0.00 J/m² behind: contact potential +0.46 eV and work of separation 5.00 J/m²", "in the same DFT with YGe₃ ending in Ge₂, Ge₂ at 2.5 Å and TaIr₃ ending in Ir₂, TaIr at 1.9 Å, which ranks 0.16 J/m² behind: contact potential +0.40 eV and work of separation 4.75 J/m²", "another pair of endings ties with the first, in this ranking or in the potential's alone, so its values could have come first"], "bonding": "shortest distance across 2.63 Å (Ir–Ge, the film's atom first); contacts within 1.17 times their covalent radii and 0.7 Å of both atoms' shortest: Ir–Ge 25.7 per nm² at 2.63–2.67 Å, Ta–Ge 25.7 per nm² at 2.83–2.87 Å", "structure": {"cell_A": [[3.886, 0.0, 0.0], [0.0, 3.998, 0.0], [0.0, 0.0, 43.2]], "symbols": "Ge Ge Y Ge Ge Y Ge Ge Ge Ge Y Ge Ge Y Ge Ge Ir Ir Ta Ir Ir Ir Ta Ir Ir Ir Ta Ir", "substrate_atoms": 16, "positions_from_the_learned_potential_A": [[0.97, 1.99, 6.58], [2.94, 0.0, 6.6], [2.91, 2.0, 9.05], [0.97, 3.99, 9.93], [2.91, 0.0, 11.54], [0.97, 2.0, 12.5], [0.97, 0.0, 14.74], [2.91, 2.0, 14.79], [0.97, 0.0, 17.21], [2.91, 2.0, 17.26], [2.91, 0.0, 19.5], [0.97, 2.0, 20.46], [2.91, 2.0, 22.06], [0.97, 0.0, 22.97], [0.96, 2.0, 25.22], [2.91, 0.0, 25.23], [2.91, 0.01, 36.6], [0.96, 2.01, 36.62], [0.96, 0.01, 34.86], [2.9, 2.01, 34.81], [2.9, 0.01, 32.85], [0.96, 2.01, 32.85], [0.96, 0.01, 31.01], [2.9, 2.01, 30.93], [2.9, 0.01, 28.98], [0.96, 2.0, 28.97], [0.96, 0.01, 27.19], [2.9, 2.01, 27.02]], "relaxed_positions_A": [[0.97, 1.99, 6.58], [2.94, 0.0, 6.6], [2.91, 2.0, 9.05], [0.97, 3.99, 9.93], [2.91, 0.0, 11.54], [0.97, 2.0, 12.5], [0.97, 0.0, 14.74], [2.91, 2.0, 14.79], [0.97, 0.0, 17.21], [2.91, 2.0, 17.26], [2.91, 0.0, 19.5], [0.97, 2.0, 20.46], [2.91, 2.0, 22.04], [0.97, 0.0, 23.02], [0.97, 2.0, 25.31], [2.91, 0.0, 25.31], [2.91, 0.0, 36.7], [0.97, 2.01, 36.72], [0.97, 0.01, 34.96], [2.91, 2.0, 34.91], [2.91, 0.01, 32.95], [0.97, 2.0, 32.95], [0.97, 0.01, 31.14], [2.91, 2.0, 31.03], [2.91, 0.01, 29.1], [0.97, 2.0, 29.08], [0.97, 0.0, 27.37], [2.91, 2.0, 27.08]], "largest_force_eV_per_A": 0.027}, "run_times": ["structure search with the learned potential PET-MAD and D3 (28 atoms): 84 s on 16 vCPUs (AMD EPYC).", "r²SCAN+rVV10 relaxation of a slab in our DFT code, 7 runs (12 to 28 atoms): 12 to 130 s each on 16 vCPUs (AMD EPYC, Intel Xeon).", "r²SCAN+rVV10 single point of a slab in our DFT code, 2 runs (16 to 28 atoms): 28 to 277 s each on 16 vCPUs (AMD EPYC).", "r²SCAN+rVV10 single point of a slab in our DFT code, 5 runs (12 to 28 atoms): 7 to 35 s each on 16 vCPUs (AMD EPYC)."]}